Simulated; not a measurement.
{"formula": "DyBi2O4I", "space_group": "P4/mmm", "property": "Seebeck coefficient against doping and temperature", "of": {"carriers": "holes"}, "method": {"name": "Boltzmann equation at a constant relaxation time, on HSE06's bands without spin–orbit coupling, as our own script fitted them to its levels and r²SCAN's", "program": "Our DFT code and BoltzTraP2 26.3.1", "known_error": "In our only tests with gaps over 1 eV in r²SCAN, on three oxides and TiCoSb, whose gaps reach 2.2 eV, it fell short of all 14 measured coefficients, typically by a third. Those tests were with spin–orbit coupling."}, "notes": ["BoltzTraP2 interpolated the bands from 252 k-points that symmetry leaves distinct, and misses further points near the edges by about 1 meV.", "Each mass is that of one parabolic band with as many holes and the same conductivity or Seebeck coefficient.", "While one sign of carrier conducts, the coefficient depends on how the relaxation time changes with energy, and not on its length. The second set of values has scattering in proportion to the density of states, which in doped crystals missed measurements by more, nearly always falling short, and sometimes had the wrong sign.", "Doping only moves the Fermi level in the static crystal's bands, which is crude at 10²¹ per cm³. Phonon drag and polarons are left out, and whether the crystal can be so doped or so heated isn't calculated.", "The remaining notes are on the crystal's structure and ground state.", "Dy is calculated as trivalent, with its 4f electrons held in the core, so their moment and levels are left out. Its PAW file is pslibrary's, regenerated with an added f projector that was set by agreement with VASP.", "The gap in r²SCAN is typically 20 to 30% too narrow, by our tests.", "With spin–orbit coupling a gap in r²SCAN is usually too narrow, so it needn't be nearer the real one than the gap without.", "The ground state's values with spin–orbit coupling are our DFT code's without it, plus the changes that VASP finds in r²SCAN, since our DFT code can't add it with our PAW files that hold 4f electrons in the core."], "caution": "Some of these results are doubtful; see the notes after them.", "structure": {"cell": {"a": 3.907, "c": 9.677}, "sites": [["Dy", "1a", 0, 0, 0], ["Bi", "2h", 0.5, 0.5, 0.2543], ["O", "4i", 0, 0.5, 0.1414], ["I", "1b", 0, 0, 0.5]], "relaxed_in": "r²SCAN", "starting_structure": "a measured one from the Crystallography Open Database"}, "values": {"net_doping_per_cm3": [1e+18, 1e+19, 1e+20, 1e+21], "seebeck_coefficient_microvolt_per_K": {"300 K": [600, 401, 204, 51], "600 K": [671, 473, 276, 105], "900 K": [723, 524, 328, 149]}, "seebeck_coefficient_with_scattering_by_density_of_states_microvolt_per_K": {"300 K": [580, 382, 186, 20], "600 K": [638, 440, 242, 60], "900 K": [679, 481, 283, 99]}, "seebeck_coefficient_by_axis_microvolt_per_K": {"a": {"300 K": [599, 401, 204, 49], "600 K": [668, 470, 273, 99], "900 K": [717, 519, 322, 141]}, "c": {"300 K": [886, 697, 536, 245], "600 K": [966, 767, 561, 292], "900 K": [931, 733, 530, 295]}}, "conductivity_over_relaxation_time_1e18_per_ohm_m_s": {"300 K": [0.041, 0.41, 4.0, 30], "600 K": [0.035, 0.35, 3.4, 28], "900 K": [0.03, 0.3, 3.0, 26]}, "conductivity_over_relaxation_time_by_axis_1e18_per_ohm_m_s": {"a": {"300 K": [0.061, 0.61, 5.9, 45], "600 K": [0.052, 0.52, 5.1, 41], "900 K": [0.044, 0.44, 4.4, 37]}, "c": {"300 K": [6.6e-05, 0.00067, 0.0078, 0.91], "600 K": [0.00082, 0.0083, 0.092, 2.4], "900 K": [0.0023, 0.024, 0.25, 4.0]}}, "fermi_level_below_the_valence_band_top_eV": {"300 K": [-0.13, -0.07, 0.0, 0.14], "600 K": [-0.3, -0.18, -0.05, 0.12], "900 K": [-0.49, -0.31, -0.13, 0.1]}, "conductivity_mass_in_electron_masses": {"300 K": [0.69, 0.7, 0.71, 0.94], "600 K": [0.81, 0.81, 0.83, 1.0], "900 K": [0.93, 0.93, 0.94, 1.1]}, "seebeck_mass_in_electron_masses": {"300 K": [2.3, 2.3, 2.1, 1.7], "600 K": [2.0, 2.0, 1.9, 1.9], "900 K": [2.0, 2.0, 2.0, 2.0]}, "highest_power_factor_over_relaxation_time_1e10_W_per_m_K2_s": {"300 K": 17, "600 K": 34, "900 K": 58}, "doping_at_that_power_factor_per_cm3": {"300 K": 1e+20, "600 K": 4e+20, "900 K": 1e+21}, "seebeck_coefficient_at_that_power_factor_microvolt_per_K": {"300 K": 173, "600 K": 164, "900 K": 149}}, "ground_state": {"method": "r²SCAN", "program": "our DFT code", "energy_above_hull_meV_per_atom": 0, "magnetic_order_without_4f_moments": "none"}, "notes_on_the_results": {"notes": ["The bands are r²SCAN's, corrected by a fit to HSE06's own levels at 58 k-points. Near the edges the fit misses a point that is left out of it by about 1 meV, on average.", "The bands have a gap of 2.17 eV, against a gap of 1.76 eV in r²SCAN. The 4f electrons of Dy are held in the core. That leaves out their moments, which would scatter the carriers, and their levels, which may lie in the gap and trap them.", "Within 0.3 eV of their top, the valence bands have maxima at X (2 valleys). Valleys with a barrier of under 15 meV between them count as one.", "These bands leave out spin–orbit coupling, which our DFT code can't give with the PAW files that we made to hold 4f in the core. It would change the coefficient wherever it splits or moves a band's edge. In VASP's r²SCAN, the bands have a gap of 1.39 eV with it, and a gap of 1.75 eV without.", "The values without an axis are for grains of all orientations side by side. It can conduct under 5% as well along c as it does at best, so the coefficient there is of little use.", "The highest power factor is sought among the dopings of 10¹⁷ to 10²¹ per cm³ that give the coefficient the carriers' own sign, and leave the Fermi level within 0.5 eV of the gap. At 900 K it is still rising at one of those limits.", "The remaining notes are on the crystal's structure and ground state.", "The ground state's band edges weren't searched for again with spin–orbit coupling, so its gap with that may be too wide."]}, "run_times": {"this_property": ["Our DFT code, r²SCAN single point with band energies, 7 runs (8 atoms, 64 k-points): from 4 s (bands at 10 k-points) to 12 s (bands at 124 k-points) on 4 vCPUs (Intel Xeon), summing to 49 s.", "Gaussian-process model of a hybrid's correction to the bands, 3 runs: 1 s each on 4 vCPUs (AMD EPYC), summing to 3 s.", "Our DFT code, HSE06 single point with band energies, 2 runs (8 atoms, 36 k-points, light settings): 51 s (bands at 20 k-points) and 99 s (bands at 28 k-points) on 16 vCPUs (AMD EPYC).", "BoltzTraP2, band interpolation and Boltzmann transport (8 atoms, 4 bands, 252 irreducible k-points): 10 s on 4 vCPUs (AMD EPYC).", "BoltzTraP2, band interpolation and search for valleys (8 atoms, 4 bands, 252 irreducible k-points): 8 s on 4 vCPUs (AMD EPYC).", "Together these used 45 vCPU-minutes."]}}